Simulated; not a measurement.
{"material": "amorphous Si₁O₁.₇₁N₀.₁₉ on monolayer WS₂", "family": "amorphous insulators on monolayer channels", "design": {"channel": "WS2", "host": "Si", "guest": null, "share": 0.2, "nitrogen": 0.1}, "what": "one periodic stack of amorphous Si₁O₁.₇₁N₀.₁₉ and monolayer WS₂, with two interfaces", "formula": "W12H8N8O80S24Si44", "method": "A stack is periodic, with one perfect trigonal prismatic sheet of 12 formula units between the two faces of a film of the insulator. The film was melted and quenched alone by the learned potential PET-MAD, with every mass set to 25 u, and four hydrogens on each face, which extra anions balance (two H₂O in an oxide). Restraints kept it within 21 Å, the anions apart, and each hydrogen on an anion near its face. That potential, with D3's dispersion, laid the sheet on the film and set the stack's height. Then r²SCAN+rVV10 relaxed its atoms for up to about eight steps at Γ, and r²SCAN at one other k-point lined up the sheet and the film's middle by the potentials at their atoms. The insulator's edges are medians over 6 cells of the glass alone, which PET-MAD quenched and r²SCAN relaxed. They are from PBE0 with 1/ε∞ of exact exchange, in one snapshot of PET-MAD's zero-point and 300 K vibrations. The sheet is cut from the 2H crystal, as r²SCAN+rVV10 relaxes that. Its edges are the free sheet's in HSE06, each moved as spin–orbit coupling moves r²SCAN's. The code is our DFT code, but for the crystal, the spin–orbit shifts and the glass's ε∞, which are VASP's.", "check_against_measurements": {"summary": "This method failed its check, against 20 barriers for holes by photoemission on MoS₂ and WS₂ of one or more layers. A change of insulator was 1.31 eV off (root mean square), where 0.5 was allowed and predicting no change gives 1.28. The values were 1.0 eV off, and the worst, one each of TiO₂ and ZnO, 2.5 eV. Three changes of channel on silica were 0.95 eV off, against 0.57. Six conduction edges by internal photoemission were from 0.4 eV too low to 1.4 eV too high. These figures are from before hydrogen was tethered to the anions in the melt. The channel's gap, which the barrier for electrons subtracts, is unchecked, as are the density, the permittivity and the bonds.", "properties": {}}, "caveats": ["The barriers rest on the dipoles of the film's faces, which the potential and the assumed amount of hydrogen set, and the standard errors leave that out. The potential feels no long-range field, and nothing keeps a film unpolarised. So a stack's barriers are for the film's middle, between faces whose own can differ by 2 eV. An insulator that is grown on a sheet may meet it quite differently, and its screening of the sheet's gap isn't included.", "A stack has a gap if r²SCAN gives it over 0.3 eV at its one k-point. The others are averaged in, and the mean is unsound if they are the majority.", "By our own rule, a cell is partly crystallised if its cations' strongest Bragg peak is over half a perfect crystal's. Glassy ones have 0.15 to 0.4 of it, and some lie between.", "The hybrid's gaps of these glasses can miss those of real films by about 2 eV either way. Silica's is 9.9 eV against a measured 8.9 (Afanas'ev and Stesmans, 2000).", "The quick quench leaves defects in some films, such as molecules of water, or silicon with under four anions."], "against_photoemission": "This very pair wasn't compared. In the check's SiO₂ on monolayer WS₂, the barrier for holes is 0.97 eV above one group's measured value. In the check's SiO₂ on multilayer WS₂, the insulator's conduction edge over the channel's valence edge is 0.59 eV above one group's measured value, and the barrier for holes is 0.85 eV above one group's measured value. Nitrogen moves the valence edge, and this design may miss by another amount.", "this_stack": {"electron_barrier_ev": 2.033, "hole_barrier_ev": 4.424, "r2scan_gap_at_one_k_point_ev": 1.62}, "mean_of_all_stacks": {"electron_barrier_ev": 2.929, "hole_barrier_ev": 3.527, "percent_with_a_gap": 87.5}, "partly_crystallised": false, "strongest_bragg_peak_of_the_cations": 0.238, "closest_pair_across_without_hydrogen": {"atoms": "S–O", "angstrom": 2.94}, "hydrogens_on_no_anion": 0, "oxygens_with_two_or_more_hydrogens": 0, "silicons_with_under_four_anions": 3, "quench_ps": 13.8, "structure_from_learned_potential": {"lattice_angstrom": [[10.97, 0.0, 0.0], [-5.485, 9.5, 0.0], [0.0, 0.0, 27.943]], "sites_fractional": [["W", 0.1515, 0.6579, 0.0488], ["S", 0.8183, 0.3243, 0.9935], ["S", 0.8185, 0.3255, 0.1049], ["W", 0.3177, 0.9913, 0.0493], ["S", 0.9846, 0.6581, 0.993], ["S", 0.9849, 0.658, 0.1049], ["W", 0.1511, 0.1578, 0.0498], ["S", 0.8186, 0.8258, 0.9936], ["S", 0.818, 0.8237, 0.1053], ["W", 0.3177, 0.4908, 0.0486], ["S", 0.9831, 0.1573, 0.9948], ["S", 0.9848, 0.1586, 0.1059], ["W", 0.4839, 0.8235, 0.049], ["S", 0.1505, 0.4902, 0.9929], ["S", 0.152, 0.492, 0.1047], ["W", 0.4848, 0.3246, 0.0493], ["S", 0.1513, 0.9921, 0.9936], ["S", 0.1515, 0.9915, 0.1055], ["W", 0.6516, 0.6579, 0.0491], ["S", 0.3178, 0.3237, 0.9934], ["S", 0.3185, 0.3255, 0.1052], ["W", 0.8185, 0.9909, 0.0501], ["S", 0.4855, 0.6581, 0.993], ["S", 0.4839, 0.6567, 0.1044], ["W", 0.651, 0.1588, 0.0494], ["S", 0.3186, 0.825, 0.9931], ["S", 0.3182, 0.8242, 0.1049], ["W", 0.8183, 0.4916, 0.049], ["S", 0.4847, 0.1579, 0.9934], ["S", 0.4844, 0.1582, 0.1051], ["W", 0.9853, 0.8249, 0.0492], ["S", 0.6516, 0.4915, 0.9933], ["S", 0.652, 0.4918, 0.105], ["W", 0.9849, 0.3247, 0.0495], ["S", 0.6523, 0.9916, 0.994], ["S", 0.6504, 0.9917, 0.1048], ["O", 0.4438, 0.4639, 0.7628], ["Si", 0.5433, 0.8652, 0.3372], ["O", 0.3431, 0.2189, 0.4641], ["O", 0.9559, 0.8417, 0.4283], ["O", 0.6904, 0.7157, 0.2669], ["Si", 0.7848, 0.7512, 0.4416], ["Si", 0.5652, 0.9932, 0.7829], ["O", 0.5635, 0.8883, 0.5324], ["O", 0.2714, 0.471, 0.2694], ["O", 0.8728, 0.1876, 0.5085], ["O", 0.8467, 0.9933, 0.2409], ["Si", 0.129, 0.2328, 0.8537], ["O", 0.2347, 0.5945, 0.4101], ["O", 0.4234, 0.2069, 0.377], ["N", 0.2981, 0.3121, 0.8399], ["Si", 0.5499, 0.3288, 0.3454], ["N", 0.779, 0.0807, 0.6724], ["O", 0.5934, 0.0521, 0.605], ["Si", 0.3705, 0.8709, 0.6941], ["O", 0.4305, 0.5082, 0.4054], ["O", 0.3542, 0.9373, 0.56], ["O", 0.093, 0.7783, 0.6118], ["O", 0.1035, 0.5183, 0.3245], ["Si", 0.5505, 0.5986, 0.3666], ["O", 0.1519, 0.3187, 0.3501], ["O", 0.955, 0.4514, 0.4029], ["O", 0.8008, 0.2227, 0.3494], ["N", 0.4161, 0.8974, 0.3522], ["Si", 0.1331, 0.3972, 0.3028], ["O", 0.6106, 0.8092, 0.1967], ["O", 0.5495, 0.5848, 0.8428], ["Si", 0.9634, 0.6191, 0.6052], ["Si", 0.8452, 0.9858, 0.7978], ["Si", 0.6627, 0.4138, 0.652], ["Si", 0.8009, 0.3335, 0.3884], ["O", 0.5337, 0.3886, 0.6151], ["O", 0.2358, 0.8133, 0.7302], ["Si", 0.0792, 0.0902, 0.7583], ["O", 0.1803, 0.0233, 0.7502], ["O", 0.0663, 0.3426, 0.8523], ["O", 0.9809, 0.0935, 0.5811], ["O", 0.0142, 0.0262, 0.6604], ["O", 0.2833, 0.5061, 0.7004], ["Si", 0.9597, 0.6437, 0.8194], ["Si", 0.2735, 0.2925, 0.496], ["O", 0.4325, 0.6629, 0.4764], ["O", 0.1469, 0.2357, 0.7275], ["O", 0.4629, 0.8554, 0.8156], ["O", 0.0888, 0.7143, 0.3797], ["O", 0.6086, 0.1425, 0.5167], ["Si", 0.3892, 0.389, 0.6003], ["O", 0.2979, 0.5549, 0.8145], ["O", 0.6763, 0.2671, 0.2104], ["Si", 0.7081, 0.6761, 0.822], ["O", 0.0102, 0.2707, 0.2707], ["O", 0.388, 0.7526, 0.6638], ["Si", 0.5247, 0.0039, 0.5538], ["O", 0.0472, 0.5354, 0.6134], ["Si", 0.0809, 0.7999, 0.4269], ["O", 0.1932, 0.0321, 0.5918], ["N", 0.5548, 0.4829, 0.3276], ["O", 0.0454, 0.3366, 0.6644], ["Si", 0.0649, 0.1544, 0.3658], ["O", 0.0714, 0.4137, 0.7595], ["N", 0.0187, 0.0999, 0.814], ["O", 0.6712, 0.2716, 0.6595], ["O", 0.6231, 0.4529, 0.7025], ["Si", 0.332, 0.5439, 0.4386], ["N", 0.0486, 0.5708, 0.8308], ["Si", 0.4074, 0.6155, 0.6668], ["O", 0.1202, 0.1274, 0.2309], ["O", 0.5608, 0.1292, 0.8026], ["O", 0.5009, 0.7001, 0.3421], ["Si", 0.3859, 0.909, 0.4076], ["Si", 0.8805, 0.0239, 0.6876], ["O", 0.0338, 0.6806, 0.4696], ["O", 0.7674, 0.5067, 0.2712], ["O", 0.7485, 0.1994, 0.4316], ["Si", 0.0075, 0.2035, 0.5387], ["Si", 0.3922, 0.4707, 0.8178], ["Si", 0.6418, 0.3525, 0.2494], ["O", 0.817, 0.4044, 0.49], ["O", 0.2404, 0.4019, 0.4674], ["O", 0.3359, 0.9563, 0.6532], ["Si", 0.0105, 0.3753, 0.6126], ["O", 0.2428, 0.2644, 0.624], ["Si", 0.2451, 0.9215, 0.6044], ["Si", 0.58, 0.5541, 0.7303], ["O", 0.493, 0.9072, 0.4471], ["Si", 0.9929, 0.1134, 0.2638], ["O", 0.8189, 0.548, 0.6367], ["O", 0.6887, 0.3812, 0.3806], ["Si", 0.882, 0.5771, 0.496], ["O", 0.9389, 0.1277, 0.4032], ["O", 0.5501, 0.429, 0.2326], ["N", 0.2587, 0.9467, 0.4271], ["O", 0.0123, 0.7686, 0.7808], ["O", 0.5091, 0.9603, 0.7268], ["O", 0.7076, 0.8342, 0.466], ["O", 0.9964, 0.0598, 0.3184], ["O", 0.6059, 0.9059, 0.2832], ["Si", 0.5557, 0.824, 0.4802], ["Si", 0.7895, 0.1057, 0.3883], ["Si", 0.1105, 0.1057, 0.6144], ["O", 0.1589, 0.1071, 0.3942], ["O", 0.3711, 0.3646, 0.5422], ["Si", 0.6906, 0.8572, 0.2472], ["Si", 0.1778, 0.8826, 0.7695], ["Si", 0.6429, 0.5526, 0.2735], ["O", 0.9043, 0.6079, 0.5515], ["O", 0.5665, 0.2553, 0.297], ["O", 0.8457, 0.2718, 0.6003], ["Si", 0.7224, 0.1643, 0.6382], ["O", 0.5552, 0.6526, 0.692], ["O", 0.776, 0.8437, 0.8308], ["Si", 0.7626, 0.237, 0.4935], ["Si", 0.1208, 0.4745, 0.8153], ["O", 0.7274, 0.0319, 0.7902], ["Si", 0.1005, 0.5724, 0.3781], ["O", 0.6807, 0.9499, 0.3741], ["O", 0.1116, 0.1744, 0.5058], ["O", 0.8172, 0.6245, 0.8434], ["O", 0.0875, 0.3574, 0.5648], ["N", 0.9029, 0.9732, 0.7411], ["O", 0.7094, 0.6555, 0.7646], ["O", 0.095, 0.1554, 0.9065], ["O", 0.4007, 0.5384, 0.6156], ["O", 0.2656, 0.9263, 0.8189], ["Si", 0.2999, 0.1229, 0.4164], ["Si", 0.1353, 0.3734, 0.7145], ["O", 0.7707, 0.6225, 0.4753], ["O", 0.7032, 0.6899, 0.3917], ["H", 0.2008, 0.2201, 0.2271], ["H", 0.3382, 0.5684, 0.2755], ["H", 0.6683, 0.1804, 0.2217], ["H", 0.6197, 0.8804, 0.1743], ["H", 0.4693, 0.119, 0.808], ["H", 0.4216, 0.7556, 0.8086], ["H", 0.1805, 0.1783, 0.9232], ["H", 0.3201, 0.8802, 0.8263]]}, "structure_after_r2scan": {"lattice_angstrom": [[10.97, 0.0, 0.0], [-5.485, 9.5, 0.0], [0.0, 0.0, 27.943]], "sites_fractional": [["W", 0.0805, 0.5636, 0.0505], ["S", 0.7483, 0.2313, 0.994], ["S", 0.7466, 0.2299, 0.1061], ["W", 0.2476, 0.8974, 0.0505], ["S", 0.9143, 0.564, 0.9942], ["S", 0.914, 0.5638, 0.1068], ["W", 0.0807, 0.0641, 0.0511], ["S", 0.7473, 0.7303, 0.9944], ["S", 0.748, 0.7302, 0.1067], ["W", 0.2475, 0.3973, 0.0509], ["S", 0.9135, 0.0628, 0.9949], ["S", 0.9135, 0.0637, 0.1072], ["W", 0.413, 0.7295, 0.0501], ["S", 0.0811, 0.3969, 0.9944], ["S", 0.0803, 0.397, 0.1069], ["W", 0.4146, 0.2308, 0.0513], ["S", 0.0808, 0.8981, 0.9945], ["S", 0.0809, 0.8968, 0.1068], ["W", 0.5807, 0.5638, 0.0507], ["S", 0.2489, 0.2308, 0.9955], ["S", 0.2473, 0.2309, 0.1075], ["W", 0.7477, 0.8969, 0.0507], ["S", 0.4137, 0.5629, 0.9943], ["S", 0.4143, 0.5645, 0.1068], ["W", 0.5804, 0.0648, 0.0498], ["S", 0.2466, 0.7302, 0.9941], ["S", 0.2472, 0.7303, 0.1066], ["W", 0.7477, 0.3977, 0.0504], ["S", 0.4134, 0.065, 0.9943], ["S", 0.4145, 0.0635, 0.1068], ["W", 0.9142, 0.7304, 0.0505], ["S", 0.5802, 0.3969, 0.9945], ["S", 0.5819, 0.3978, 0.107], ["W", 0.9143, 0.2302, 0.0505], ["S", 0.5809, 0.8969, 0.9941], ["S", 0.5795, 0.8983, 0.1052], ["O", 0.458, 0.4834, 0.763], ["Si", 0.564, 0.8901, 0.3372], ["O", 0.3615, 0.2447, 0.4621], ["O", 0.9734, 0.8657, 0.4275], ["O", 0.7312, 0.7531, 0.2737], ["Si", 0.8027, 0.7752, 0.4412], ["Si", 0.5795, 0.0135, 0.7834], ["O", 0.5814, 0.9125, 0.5321], ["O", 0.2992, 0.5023, 0.2711], ["O", 0.8911, 0.2088, 0.5079], ["O", 0.8651, 0.0233, 0.2393], ["Si", 0.138, 0.2619, 0.8541], ["O", 0.2534, 0.62, 0.4101], ["O", 0.444, 0.2301, 0.3752], ["N", 0.3069, 0.3351, 0.841], ["Si", 0.5725, 0.3544, 0.3445], ["N", 0.7979, 0.1037, 0.6715], ["O", 0.6111, 0.0756, 0.6051], ["Si", 0.3853, 0.8926, 0.6946], ["O", 0.4463, 0.5304, 0.4048], ["O", 0.3717, 0.9601, 0.5599], ["O", 0.1103, 0.8025, 0.6123], ["O", 0.1223, 0.5424, 0.3241], ["Si", 0.5676, 0.6218, 0.3664], ["O", 0.1698, 0.3437, 0.3497], ["O", 0.9748, 0.475, 0.4031], ["O", 0.8203, 0.2473, 0.3498], ["N", 0.4362, 0.9224, 0.3519], ["Si", 0.1564, 0.4242, 0.3017], ["O", 0.6267, 0.8082, 0.2019], ["O", 0.5631, 0.6055, 0.8426], ["Si", 0.9798, 0.6441, 0.6047], ["Si", 0.8601, 0.0077, 0.7983], ["Si", 0.6796, 0.437, 0.6521], ["Si", 0.8203, 0.3578, 0.3888], ["O", 0.5512, 0.4116, 0.6146], ["O", 0.2495, 0.8388, 0.7301], ["Si", 0.0947, 0.1156, 0.7595], ["O", 0.1985, 0.0523, 0.7502], ["O", 0.0778, 0.372, 0.8494], ["O", 0.9997, 0.1144, 0.5802], ["O", 0.0319, 0.049, 0.6601], ["O", 0.3002, 0.5249, 0.6994], ["Si", 0.9764, 0.6721, 0.8186], ["Si", 0.2916, 0.3158, 0.4954], ["O", 0.4517, 0.6866, 0.4758], ["O", 0.1547, 0.2578, 0.7269], ["O", 0.4763, 0.877, 0.8161], ["O", 0.1065, 0.7376, 0.3795], ["O", 0.6273, 0.1664, 0.5167], ["Si", 0.4072, 0.4129, 0.5999], ["O", 0.3151, 0.5803, 0.8127], ["O", 0.7671, 0.3342, 0.218], ["Si", 0.7216, 0.6976, 0.8223], ["O", 0.0366, 0.2997, 0.2685], ["O", 0.4008, 0.7728, 0.6641], ["Si", 0.5424, 0.0276, 0.5541], ["O", 0.0633, 0.5592, 0.6088], ["Si", 0.0988, 0.8243, 0.4264], ["O", 0.212, 0.0557, 0.5914], ["N", 0.5772, 0.509, 0.3275], ["O", 0.0609, 0.3647, 0.6633], ["Si", 0.0827, 0.1792, 0.3649], ["O", 0.0874, 0.4452, 0.7575], ["N", 0.0326, 0.1229, 0.8148], ["O", 0.6893, 0.2954, 0.659], ["O", 0.6388, 0.4752, 0.7025], ["Si", 0.3494, 0.5672, 0.4384], ["N", 0.0737, 0.6079, 0.8286], ["Si", 0.4236, 0.6374, 0.6667], ["O", 0.1446, 0.1446, 0.2357], ["O", 0.576, 0.1504, 0.8022], ["O", 0.5179, 0.7238, 0.3423], ["Si", 0.4042, 0.9328, 0.4071], ["Si", 0.9, 0.0487, 0.688], ["O", 0.0522, 0.7056, 0.4692], ["O", 0.8104, 0.5457, 0.2814], ["O", 0.7687, 0.2243, 0.4322], ["Si", 0.026, 0.2249, 0.5382], ["Si", 0.4048, 0.4915, 0.8181], ["Si", 0.698, 0.397, 0.2528], ["O", 0.8385, 0.4298, 0.4907], ["O", 0.2576, 0.4257, 0.4673], ["O", 0.3547, 0.9799, 0.6531], ["Si", 0.0265, 0.3991, 0.611], ["O", 0.2601, 0.2881, 0.6233], ["Si", 0.2632, 0.9448, 0.6047], ["Si", 0.5943, 0.5749, 0.731], ["O", 0.5095, 0.9301, 0.4472], ["Si", 0.0126, 0.1395, 0.2627], ["O", 0.8359, 0.5706, 0.6363], ["O", 0.707, 0.4043, 0.3821], ["Si", 0.9004, 0.6024, 0.496], ["O", 0.9589, 0.1523, 0.4033], ["O", 0.6105, 0.4752, 0.2328], ["N", 0.2765, 0.9712, 0.4259], ["O", 0.0269, 0.7993, 0.7808], ["O", 0.5246, 0.9799, 0.727], ["O", 0.7261, 0.8581, 0.4662], ["O", 0.0099, 0.0856, 0.3178], ["O", 0.6302, 0.9313, 0.2843], ["Si", 0.5739, 0.8476, 0.4802], ["Si", 0.8094, 0.1303, 0.3885], ["Si", 0.1288, 0.1285, 0.6144], ["O", 0.1784, 0.1307, 0.3916], ["O", 0.3892, 0.3877, 0.5416], ["Si", 0.7154, 0.8818, 0.249], ["Si", 0.1932, 0.9101, 0.7693], ["Si", 0.6847, 0.5894, 0.2772], ["O", 0.9206, 0.6387, 0.5511], ["O", 0.6016, 0.2893, 0.2963], ["O", 0.8615, 0.2946, 0.5988], ["Si", 0.741, 0.1882, 0.6381], ["O", 0.5705, 0.6737, 0.6922], ["O", 0.7901, 0.8652, 0.831], ["Si", 0.7824, 0.2617, 0.4944], ["Si", 0.1388, 0.5055, 0.8134], ["O", 0.7416, 0.0524, 0.7902], ["Si", 0.119, 0.5962, 0.3776], ["O", 0.6995, 0.9742, 0.3752], ["O", 0.1299, 0.1966, 0.5047], ["O", 0.8326, 0.6477, 0.8429], ["O", 0.1048, 0.3787, 0.5639], ["N", 0.9193, 0.9963, 0.7414], ["O", 0.7238, 0.6778, 0.7648], ["O", 0.0857, 0.1937, 0.9079], ["O", 0.4188, 0.5626, 0.6148], ["O", 0.2814, 0.9527, 0.8186], ["Si", 0.3191, 0.1479, 0.4145], ["Si", 0.149, 0.3985, 0.7138], ["O", 0.7885, 0.6451, 0.474], ["O", 0.72, 0.7149, 0.3916], ["H", 0.1789, 0.1932, 0.2057], ["H", 0.3707, 0.5941, 0.2816], ["H", 0.7226, 0.2727, 0.191], ["H", 0.6107, 0.8595, 0.1767], ["H", 0.4858, 0.1411, 0.8096], ["H", 0.4325, 0.7762, 0.8098], ["H", 0.1026, 0.1168, 0.9134], ["H", 0.3327, 0.9039, 0.8269]]}, "definitions": "The barrier for holes is the channel's valence edge less the insulator's, and that for electrons is the insulator's conduction edge less the channel's. By our own rule, the glass's valence edge passes over one filled level for every 20 anions, which in oxides usually puts it 0.2 to 0.7 eV under the highest, and with nitrogen can put it further. Its conduction edge passes over up to as many empty levels that are spread over fewer than ten atoms.", "run_times": ["r²SCAN and HSE06 on the channel in our DFT code, 2 runs (3 to 12 atoms): 22 to 28 s each on 16 vCPUs (AMD EPYC, Intel Xeon).", "melt, quench and vibrations of the glass with PET-MAD, 6 runs (119 atoms): 1,652 to 2,579 s each on 4 vCPUs (AMD EPYC).", "r²SCAN relaxation of the glass in our DFT code, 6 runs (119 atoms): 101 to 241 s each on 16 vCPUs (AMD EPYC, Intel Xeon).", "levels of the glass in our DFT code, once with HSE06 and twice with dielectric-dependent PBE0, 6 runs (119 atoms): 208 to 285 s each on 16 vCPUs (AMD EPYC).", "melt and quench of the film with PET-MAD, 16 runs (140 atoms): 854 to 2,602 s each on 4 vCPUs (AMD EPYC, Intel Xeon).", "relaxation of the sheet on the film with PET-MAD and D3, 16 runs (176 atoms): 297 to 1,273 s each on 4 vCPUs (AMD EPYC, Intel Xeon).", "r²SCAN+rVV10 relaxation of the stack in our DFT code, 16 runs (176 atoms): 55 to 198 s each on 16 vCPUs (AMD EPYC)."]}